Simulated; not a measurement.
{"formula": "NaSmP2S6", "space_group": "P2_1/c", "property": "relaxed structure and ground state", "method": {"name": "optB88-vdW", "program": "VASP 6.6.1", "in_general": "The crystal is relaxed with density functional theory in VASP, a plane-wave PAW code, using optB88-vdW, a nonlocal van der Waals functional, with spin. DFT starts from a learned potential's guess (PET-MAD or PET-OMat) where that lies near the starting structure, and from the starting structure too where the guess goes far. A few collinear magnetic orders are tried wherever a moment survives, and the relaxation keeps the starting symmetry unless such an order lowers it. All this is at 0 K, for perfectly ordered crystals, without zero-point energy, spin–orbit coupling or a Hubbard U. VASP gives the energies, forces and stresses, and our own optimiser moves the atoms and the cell, with the stress corrected for the finite cutoff.", "caveats": ["Sm's empty 4f level may really lie below the conduction band, and narrow the gap.", "Holding 4f in the core can leave false steps in formation energy against La and Lu, which keep it in the valence. We haven't measured them in optB88-vdW. A frozen 4f shell overstates the lanthanides' contraction. In our r²SCAN tests against measured cells, insulators' volumes were typically 2% too large with Pr or Nd and 1 to 2% too small with Dy to Tm, against 0.5% too large with Y, La or Lu.", "Our PAW files hold the 4f electrons of Sm in the core, as those of a trivalent ion, so its 4f moments and levels are left out unless a method treats that shell by name."]}, "notes": ["Sm is calculated as trivalent, with its 4f electrons held in the core, so their moment and levels are left out."], "structure": {"cell": {"a": 11.628, "b": 7.332, "c": 11.088, "beta": 111.44}, "sites": [["Na", "4e", 0.1435, 0.1102, 0.3799], ["Sm", "4e", 0.3468, 0.6112, 0.5901], ["P", "4e", 0.1885, 0.6153, 0.245], ["P", "4e", 0.3222, 0.1049, 0.7483], ["S", "4e", 0.0812, 0.5042, 0.3326], ["S", "4e", 0.1171, 0.7011, 0.0577], ["S", "4e", 0.2139, 0.2003, 0.1301], ["S", "4e", 0.3041, 0.6838, 0.8523], ["S", "4e", 0.4063, 0.19, 0.9371], ["S", "4e", 0.4495, 0.5199, 0.1848]], "relaxed_in": "optB88-vdW", "starting_structure": "a measured one from the Crystallography Open Database", "before_relaxation": {"space_group": "P2_1/c", "cell": {"a": 11.579, "b": 7.299, "c": 11.072, "beta": 111.3}, "sites": [["Na", "4e", 0.1397, 0.109, 0.3791], ["Sm", "4e", 0.3461, 0.6099, 0.5906], ["P", "4e", 0.1927, 0.6145, 0.2493], ["P", "4e", 0.3232, 0.1036, 0.7495], ["S", "4e", 0.0879, 0.5068, 0.3385], ["S", "4e", 0.1191, 0.7004, 0.0651], ["S", "4e", 0.216, 0.2029, 0.1333], ["S", "4e", 0.307, 0.6853, 0.8547], ["S", "4e", 0.407, 0.1877, 0.9356], ["S", "4e", 0.4491, 0.5197, 0.1857]]}}, "values": {"volume_Å3_per_atom": 22.0, "density_g_per_cm3": 3.23, "formation_energy_eV_per_atom": -1.004, "band_gap_eV": 2.71, "least_direct_gap_eV": 2.77, "magnetic_order_without_4f_moments": "none"}, "measured": ["Measured at an unlisted temperature: a = 11.579 Å, b = 7.299 Å, c = 11.072 Å and β = 111.30° (Goh et al., Journal of Solid State Chemistry 160, 195, 2001; COD 1526110). The relaxed volume is 0.9% larger. In the measured cell, the relaxed fractional coordinates put every atom within 0.09 Å of its measured place."], "notes_on_the_results": {"notes": ["Relaxed NaSmP₂S₆: space group P2_1/c, 40 atoms in the primitive cell, 22.00 Å³ per atom, 3.23 g/cm³", "Neighbours: Na has 8 S at 2.91 to 3.41 Å [1 more S at 4.03 Å]. Sm has 9 S at 2.88 to 3.44 Å. P1 and P2 have 3 S at 2.01 to 2.07 Å and 1 P at 2.23 Å. S1 has 1 P at 2.01 Å, 2 Na at 2.91 and 2.98 Å and 1 Sm at 3.44 Å. S2 and S3 have 1 P at 2.03 Å, 1 Sm at 2.88 to 2.91 Å and 2 Na at 2.94 to 3.41 Å. S4 and S5 have 1 P at 2.06 Å, 2 Sm at 2.92 to 3.17 Å and 1 Na at 2.94 to 3.24 Å. S6 has 1 P at 2.07 Å and 2 Sm at 2.91 and 2.99 Å. The shortest Sm–P distance is 3.56 Å and Na–P 3.59 Å.", "Formation energy: −1.004 eV per atom, from bcc Na (space group Im-3m), rhombohedral Sm (space group R-3m), black P (space group Cmce; measured enthalpies usually start from red P or else from white P, which lies higher) and orthorhombic S₈ (space group Fddd).", "Holding 4f in the core can leave false steps in formation energy against La and Lu, which keep it in the valence. We haven't measured them in optB88-vdW. A frozen 4f shell overstates the lanthanides' contraction. In our r²SCAN tests against measured cells, insulators' volumes were typically 2% too large with Pr or Nd and 1 to 2% too small with Dy to Tm, against 0.5% too large with Y, La or Lu. Sm's empty 4f level may really lie below the conduction band, and narrow the gap.", "Magnetism: no moments survive from a start with parallel spins. Sm's 4f moment is left out, since its 4f electrons are held in the core.", "Band gap (optB88-vdW): 2.71 eV, indirect, from a point near k = (0.37, 0.24, −0.38) to Γ. The least direct gap is 2.77 eV, at Γ. Here k is in the reciprocal axes of the conventional cell."]}, "run_times": {"this_calculation": ["The learned potential PET-OMat, first guess at the structure, which DFT may not use (40 atoms): 16 s on 4 vCPUs (AMD EPYC).", "VASP, optB88-vdW single point, 2 runs (40 atoms): 1.9 min (9 k-points, spin-polarised, light settings) and 2.5 min (24 k-points) on 32 vCPUs.", "The learned potential PET-OMat, finite-difference Hessian to precondition DFT's relaxation (40 atoms): 13 s on 4 vCPUs (AMD EPYC).", "VASP, optB88-vdW relaxation (40 atoms, 9 k-points, 4 steps): 5.9 min on 32 vCPUs (AMD EPYC).", "VASP, optB88-vdW single point with band energies (40 atoms, 12 k-points, bands at 91 k-points): 9.0 min on 32 vCPUs (AMD EPYC).", "Together these used 10 vCPU-hours."]}}